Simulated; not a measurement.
{"formula": "Pd14InTe", "space_group": "P4/mmm", "property": "electric field gradients and quadrupole couplings", "method": {"name": "r²SCAN", "program": "our DFT code", "known_error": "In our tests on 74 crystals, 83 quadrupole couplings of various elements lay typically 10% from the measured ones, and within 25% four times in five, though small ones can be far off."}, "notes": ["The gradients are for atoms at rest. Vzz is the tensor's principal value of largest size. A coupling is the size of eQVzz/h, for the isotope's tabulated quadrupole moment Q (Stone, IAEA, INDC(NDS)-0833, 2021). A site's number counts its element's sites in the structure's order.", "Spin–orbit coupling is left out, which can move the gradients at and beside In and Te. In our tests it moved some heavy elements' by next to nothing, and Bi's in Bi₂Se₃ by over half."], "caution": "Some of these results are doubtful; see the notes after them.", "values": {"sites": {"Pd1": {"Vzz_1e21_V_per_m2": -2.57, "asymmetry": 0.0, "isotope": "105Pd", "quadrupole_coupling_size_MHz": 41.0, "highest_NQR_line_MHz": 12.3}, "Pd2": {"Vzz_1e21_V_per_m2": -1.88, "asymmetry": 0.0, "isotope": "105Pd", "quadrupole_coupling_size_MHz": 30.0, "highest_NQR_line_MHz": 8.99}, "Pd3": {"Vzz_1e21_V_per_m2": -5.09, "asymmetry": 0.85, "isotope": "105Pd", "quadrupole_coupling_size_MHz": 81.2, "highest_NQR_line_MHz": 22.0}, "Pd4": {"Vzz_1e21_V_per_m2": 1.03, "asymmetry": 0.12, "isotope": "105Pd", "quadrupole_coupling_size_MHz": 16.5, "highest_NQR_line_MHz": 4.94}, "Pd5": {"Vzz_1e21_V_per_m2": 4.64, "asymmetry": 0.59, "isotope": "105Pd", "quadrupole_coupling_size_MHz": 74.0, "highest_NQR_line_MHz": 20.9}, "In": {"Vzz_1e21_V_per_m2": -2.19, "asymmetry": 0.0, "Vzz_axis": "along c", "isotope": "115In", "quadrupole_coupling_size_MHz": 40.9, "highest_NQR_line_MHz": 6.82}, "Te": {"Vzz_1e21_V_per_m2": -4.71, "asymmetry": 0.0}}}, "structure": {"cell": {"a": 5.721, "c": 7.605}, "sites": [["Pd", "1a", 0, 0, 0], ["Pd", "1c", 0.5, 0.5, 0], ["Pd", "2e", 0, 0.5, 0.5], ["Pd", "2f", 0, 0.5, 0], ["Pd", "8r", 0.2504, 0.2504, 0.2482], ["In", "1b", 0, 0, 0.5], ["Te", "1d", 0.5, 0.5, 0.5]], "relaxed_in": "r²SCAN", "starting_structure": "a calculated one from the Alexandria database"}, "ground_state": {"method": "r²SCAN", "program": "our DFT code", "energy_above_hull_meV_per_atom": 22, "magnetic_order": "none"}, "notes_on_the_results": {"notes": ["By Löwdin's projections, In's p orbital along the axis of Vzz holds 0.72 electrons, and the two across it 0.68 each on average. These counts move charge from anions to cations, so they compare only between sites with like neighbours, and to about 0.03 electron. In our tests an imbalance of under 0.2 electron followed the gradient poorly.", "The gradient at Pd1, Pd2, Pd3, Pd4 and Pd5 is what is left of large parts that cancel. In our repeats of gradients over 0.3 × 10²¹ V/m² that passed our other checks, our DFT code's and VASP's sizes differed by over a quarter at 3 of 36 sites of Pd and 12 of 55 of Pt.", "At Pd1, Pd2, Pd3, Pd4, Pd5 and Te, a coarser mesh of k-points may change the gradient by up to a quarter, or by 0.04 × 10²¹ V/m² where it is small.", "Where the asymmetry is near 1, Vzz's sign and axis say little."]}, "run_times": {"this_property": ["Our DFT code, r²SCAN single point with electric field gradients (16 atoms, 768 k-points): 22 s on 16 vCPUs (AMD EPYC).", "Our DFT code, r²SCAN single point with electric field gradients (16 atoms, 360 k-points): 35 s on 4 vCPUs (AMD EPYC).", "Our DFT code, r²SCAN single point (16 atoms, 864 k-points): 54 s on 16 vCPUs (Intel Xeon).", "Together these used 23 vCPU-minutes."]}}